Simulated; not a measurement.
{"formula": "Ag2BiScS4", "space_group": "P2/m", "property": "band gap under pressure", "method": {"name": "r²SCAN, from cells of slightly less and more volume with the shape and atoms relaxed, at 0 K", "program": "dft", "known_error": "In our tests of r²SCAN on nine mostly stiff crystals without moments, the gap's dE/d ln V was on average 1.0 eV from the measured one and its dE/dP 7 meV per GPa, though a soft crystal's error per GPa can be many times that."}, "notes": ["The slopes leave out spin–orbit coupling, which can change them.", "The remaining notes are on the crystal's structure and ground state.", "r²SCAN puts Cu's and Ag's filled d levels too high, so such a compound's gap is typically 0.6 to 1.1 eV too narrow, and can close.", "With spin–orbit coupling a gap in r²SCAN is usually too narrow, so it needn't be nearer the real one than the gap without."], "structure": {"cell": {"a": 6.721, "b": 3.889, "c": 6.847, "beta": 110.7}, "sites": [["Ag", "1a", 0, 0, 0], ["Ag", "1f", 0, 0.5, 0.5], ["Bi", "1e", 0.5, 0.5, 0], ["Sc", "1g", 0.5, 0, 0.5], ["S", "2m", 0.2563, 0, 0.7275], ["S", "2n", 0.2668, 0.5, 0.2661]], "relaxed_in": "r²SCAN", "starting_structure": "a calculated one from the Alexandria database"}, "values": {"gap_slope_with_pressure_meV_per_GPa": -75.6, "gap_slope_with_log_volume_eV": 5.06, "least_direct_gap_slope_with_log_volume_eV": 5.22, "hydrostatic_bulk_modulus_GPa": 67.0}, "ground_state": {"method": "r²SCAN", "program": "dft", "energy_above_hull_meV_per_atom": 39, "band_gap_eV": 1.12, "band_gap_with_spin_orbit_eV": 0.84, "magnetic_order": "none"}, "notes_on_the_results": {"notes": ["With 2% less and more volume (steps of 0.02 in ln V), and the shape and atoms relaxed, the pressure changes by +1.45 and −1.23 GPa, which is a bulk modulus of 67.0 GPa. Each 1% of volume changes a by 0.72%, b by 0.20% and c by 0.26%, and the angles too.", "The r²SCAN gap changes by −102 meV when squeezed and by +101 meV when stretched, so dE/d ln V is 5.06 eV and dE/dP is −75.6 meV per GPa.", "The least direct gap changes by −106 meV when squeezed and by +102 meV when stretched, so its dE/d ln V is 5.22 eV and its dE/dP is −77.9 meV per GPa."]}, "run_times": {"this_property": ["r²SCAN relaxation in a fixed cell, 9 runs (8 atoms, 240 k-points): from 8 s (2 steps) to 12 s (3 steps) on 16 vCPUs (AMD EPYC), summing to 93 s.", "r²SCAN single point with band energies, 3 runs (8 atoms, 54 k-points): from 14 s (bands at 62 k-points) to 18 s (bands at 73 k-points) on 4 vCPUs (AMD EPYC), summing to 48 s.", "Together these used 28 vCPU-minutes."]}}